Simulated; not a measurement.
{"formula": "Sn3W(PO4)6", "space_group": "R3", "property": "relaxed structure and formation energy", "method": {"name": "r²SCAN", "program": "dft", "known_error": "On oxides and halides in our tests, it missed measured formation enthalpies by 0.07 eV per atom and volumes by 1% on average. Its competing phases and elements may have used any of our builds. Put on one zero, their energies agreed within 0.13 meV per atom in nine of ten, but about one magnetic run in fifty ended in another state."}, "notes": ["The values with spin–orbit coupling rest on a further run, with no atom moved. All the others leave it out.", "The hull is built from a list of measured and predicted phases of these elements, in the same method. Most of those were relaxed by a learned potential and then loosely by DFT, which in a few left the potential's cell as it was.", "In our tests the cohesive energies of 22 transition metals missed by 0.4 eV per atom on average, and a compound carries its elements' errors in proportion.", "A label such as Sn1 counts that element's sites, in the structure's order.", "Our list of phases has no other structure of this formula, so none was compared.", "The relaxed crystal is itself among the listed phases, one from the Materials Project.", "In a wide-gap oxide of Ti, V, Nb, Ta, Mo or W, the gap in r²SCAN is typically 0 to 15% below the measured edge of absorption, by our tests.", "With spin–orbit coupling a gap in r²SCAN is usually too narrow, so it needn't be nearer the real one than the gap without."], "caution": "Some of these results are doubtful; see the notes after them.", "values": {"formation_energy_eV_per_atom": -2.242, "energy_above_hull_meV_per_atom": 5, "cohesive_energy_eV_per_atom": 5.37, "band_gap_eV": 3.14, "gap_is_direct": true, "least_direct_gap_eV": 3.14, "density_g_per_cm3": 3.93, "volume_Å3_per_atom": 13.78, "magnetic_order": "none", "formation_energy_with_spin_orbit_eV_per_atom": -2.238, "band_gap_with_spin_orbit_eV": 3.01, "least_direct_gap_with_spin_orbit_eV": 3.03, "dimensions_of_bonding": 3, "is_polar": true, "nearest_neighbours_Å": {"P–O": 1.51, "W–O": 1.89, "Sn–O": 2.0}, "neighbours": {"Sn1 and Sn3": "6 O at 2.00 to 2.02 Å [SnO₆ octahedron, angles 85 to 94°]", "Sn2": "6 O (3 at 2.03 and 3 at 2.05 Å) [SnO₆ octahedron]", "W": "6 O (3 at 1.89 and 3 at 1.91 Å) [WO₆ octahedron]", "P1 and P2": "4 O at 1.51 to 1.58 Å", "O1 and O8": "1 P at 1.58 Å and 1 W at 1.89 to 1.91 Å (P–O–W 149 to 160°)", "O2, O3, O4, O5, O6 and O7": "1 P at 1.51 to 1.52 Å and 1 Sn at 2.00 to 2.05 Å (P–O–Sn 139 to 154°)"}, "lowest_mixture_of_other_formulas": [{"formula": "SnP2O7", "space_group": "P-1", "share_of_atoms": 0.882, "formation_energy_eV_per_atom": -2.238, "structure_is_from": "the Materials Project"}, {"formula": "WO3", "space_group": "Pbcn", "share_of_atoms": 0.118, "formation_energy_eV_per_atom": -2.313, "structure_is_from": "the Materials Project"}], "energy_above_that_mixture_meV_per_atom": 5}, "structure": {"cell": {"a": 8.501, "c": 22.453}, "sites": [["Sn", "3a", 0, 0, 0], ["Sn", "3a", 0, 0, 0.2137], ["Sn", "3a", 0, 0, 0.5053], ["W", "3a", 0, 0, 0.7154], ["P", "9b", -0.0002, 0.2867, 0.6071], ["P", "9b", -0.0037, 0.7163, 0.109], ["O", "9b", -0.0048, 0.8177, 0.7645], ["O", "9b", 0.0059, 0.8085, 0.0507], ["O", "9b", 0.0722, 0.2209, 0.5569], ["O", "9b", 0.0875, 0.2263, 0.2647], ["O", "9b", 0.1878, 0.7441, 0.8271], ["O", "9b", 0.1775, 0.729, 0.1206], ["O", "9b", 0.128, 0.4875, 0.6158], ["O", "9b", 0.1526, 0.4826, 0.3321]], "relaxed_in": "r²SCAN", "before_relaxation": {"source": "a calculated one from the Materials Project", "space_group": "R3", "cell": {"a": 8.77, "c": 22.336}, "sites": [["Sn", "3a", 0, 0, 0], ["Sn", "3a", 0, 0, 0.2153], ["Sn", "3a", 0, 0, 0.5], ["W", "3a", 0, 0, 0.7141], ["P", "9b", 0.0001, 0.2878, 0.6064], ["P", "9b", 0.0024, 0.7148, 0.1068], ["O", "9b", 0.0252, 0.8335, 0.7633], ["O", "9b", 0.0258, 0.8203, 0.0502], ["O", "9b", 0.028, 0.2046, 0.5507], ["O", "9b", 0.0358, 0.2001, 0.2713], ["O", "9b", 0.1581, 0.7044, 0.83], ["O", "9b", 0.1598, 0.6869, 0.1116], ["O", "9b", 0.164, 0.4672, 0.6134], ["O", "9b", 0.165, 0.4774, 0.3297]]}}, "notes_on_the_results": {"notes": ["DFT reaches this structure both by itself and after a learned potential has taken the relaxation's first steps. No distortion of lower symmetry was looked for, except any that an order of spins or orbitals brings, so the crystal may be unstable against one.", "The crystal's relaxation moved far from the starting structure.", "Through its 6 O, each Sn shares corners with 6 P. Through its 6 O, W shares corners with 6 P. Through its 4 O, each P shares corners with 3 Sn and 1 W.", "The formation energy is relative to grey Sn, bcc W, black P (measured enthalpies usually start from red P or else from white P, which lies higher) and O₂ molecules.", "No moments survive from a start with parallel spins.", "The band gap is direct, at a point near k = (0, 0, 0.44). The conduction bands are as low at the zone-boundary point k = (0, 0.5, 1), to within 0.01 eV. Here k is in the reciprocal axes of the conventional cell."]}, "run_times": {"relaxation_and_ground_state": ["The learned potential PET-MAD, first guess at the structure, which DFT may not use (34 atoms): 21 s on 4 vCPUs (AMD EPYC).", "r²SCAN single point, 3 runs (34 atoms): from 13 s (25 k-points, spin-polarised) to 18 s (98 k-points) on 16 vCPUs (AMD EPYC), summing to 44 s.", "r²SCAN single point (34 atoms, 16 k-points): 14 s on 4 vCPUs (AMD EPYC).", "r²SCAN relaxation, 2 runs (34 atoms): 9 s (25 k-points, 5 steps) and 9 s (16 k-points, 8 steps) on 16 vCPUs (AMD EPYC).", "r²SCAN single point with band energies, 2 runs (34 atoms, 25 k-points): 17 s (bands at 44 k-points) and 19 s (bands at 33 k-points) on 16 vCPUs (AMD EPYC).", "r²SCAN+SOC single point with band energies, 2 runs (34 atoms, 16 k-points): 17 s (bands at 10 k-points) and 27 s (with a search for the band edges over many further k-points) on 16 vCPUs (AMD EPYC).", "Together these used 40 vCPU-minutes."]}}